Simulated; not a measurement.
{"material": "amorphous Ti₀.₉Ta₀.₁O₂.₀₅ on 4H-SiC", "family": "amorphous insulators on GaN and silicon carbide", "design": {"channel": "4H-SiC", "host": "Ti", "guest": "Ta", "share": 0.1, "nitrogen": 0}, "what": "one periodic stack of amorphous Ti₀.₉Ta₀.₁O₂.₀₅ and 4H-SiC(0001), with two interfaces", "formula": "Ta4Ti31C120H24O84Si120", "method": "Quenched from the melt with the learned potential PET-MAD, and partly relaxed in r²SCAN with the channel's inner planes held. The barriers use this stack's line-up, HSE06 edges for the channel, and dielectric-dependent PBE0 edges for the vibrating glass. The channel is two mirrored halves, whose backs are capped with hydrogen and face each other across a gap.", "check_against_measurements": {"summary": "Barriers for holes were compared with 18 photoemission values from three groups, mostly of simple oxides on GaN. A change of insulator within one group's values was 0.63 eV off, against 1.03 eV for predicting no change, but among the metal oxides alone it was hardly better than predicting no change. Barriers for electrons failed the same check (1.6 eV off, no better than no change), and oxynitrides, the interface's own dipole and the other properties are unchecked.", "properties": {"barrier for holes": {"bar": "missed, with an error in a change of 0.63 eV, where 0.5 was allowed and predicting no change gives 1.03", "least_change_taken_as_resolved": "0.65 eV"}}, "failed": {"barrier for electrons": "an error in a change of 1.63 eV, against a bar of 0.50 and 1.60 for predicting no change"}}, "known_limit": "Against 12 measured cases on GaN and SiC, ten of this method's conduction edges were within about 0.8 eV, as often high as low. MgO's was about 3 eV too low, and that of an oxide of Al and Ti 1.5 eV too high. So a change in the barrier for electrons between insulators was no better than predicting none.", "caveats": ["By our own rule, a cell is partly crystallised if its cations' strongest Bragg peak is over half a perfect crystal's. Glassy ones have 0.15 to 0.4 of it, and some lie between.", "The hybrid's gaps of these glasses can miss those of real films by about 2 eV either way. Silica's is 9.9 eV against a measured 8.9 (Afanas'ev and Stesmans, 2000), and MgO's barriers on GaN are 2.3 eV for holes and 0.1 for electrons, against a measured 1.2 and 2.8 (Supardan and colleagues, 2019)."], "quench_ps": 13.8, "partly_crystallised": false, "strongest_bragg_peak_of_the_cations": 0.267, "barriers_ev": {"electrons": -0.26, "holes": 1.774}, "r2scan_gap_at_one_k_point_ev": 1.94, "largest_force_left_ev_angstrom": 0.62, "structure_from_learned_potential": {"lattice_angstrom": [[9.228, 5.328, 0.0], [-9.228, 5.328, 0.0], [0.0, 0.0, 45.489]], "sites_fractional": [["Si", 0.0014, 0.4997, 0.6028], ["Si", 0.1582, 0.8293, 0.6034], ["Si", 0.0011, 0.0056, 0.6029], ["Si", 0.1675, 0.3351, 0.6021], ["Si", 0.3332, 0.6669, 0.6013], ["Si", 0.3348, 0.165, 0.6026], ["Si", 0.5005, 0.501, 0.603], ["Si", 0.6645, 0.8347, 0.6025], ["Si", 0.499, 1.0, 0.6029], ["Si", 0.665, 0.3333, 0.6027], ["Si", 0.8311, 0.6647, 0.6027], ["Si", 0.8312, 0.165, 0.6028], ["C", 0.1657, 0.6673, 0.5886], ["C", 0.3296, 0.9956, 0.5894], ["C", 0.1694, 0.1689, 0.5888], ["C", 0.3342, 0.5002, 0.5884], ["C", 0.4993, 0.8345, 0.5884], ["C", 0.4993, 0.3342, 0.5887], ["C", 0.6661, 0.6678, 0.5891], ["C", 0.8321, 0.9998, 0.5887], ["C", 0.6655, 0.1669, 0.5889], ["C", 0.8336, 0.4994, 0.589], ["C", 0.9959, 0.8345, 0.5892], ["C", 0.9986, 0.3318, 0.5889], ["Si", 0.1665, 0.6671, 0.5472], ["Si", 0.3324, 0.9987, 0.5476], ["Si", 0.1674, 0.1672, 0.5473], ["Si", 0.3335, 0.4997, 0.547], ["Si", 0.4999, 0.8338, 0.547], ["Si", 0.4996, 0.3335, 0.5473], ["Si", 0.6667, 0.667, 0.5474], ["Si", 0.8331, 0.9998, 0.5473], ["Si", 0.6665, 0.1668, 0.5474], ["Si", 0.8334, 0.4998, 0.5474], ["Si", 0.9991, 0.8336, 0.5475], ["Si", 0.9995, 0.333, 0.5473], ["C", 0.1667, 0.5, 0.5334], ["C", 0.3333, 0.8333, 0.5334], ["C", 0.1667, 1.0, 0.5334], ["C", 0.3333, 0.3333, 0.5334], ["C", 0.5, 0.6667, 0.5334], ["C", 0.5, 0.1667, 0.5334], ["C", 0.6667, 0.5, 0.5334], ["C", 0.8333, 0.8333, 0.5334], ["C", 0.6667, 1.0, 0.5334], ["C", 0.8333, 0.3333, 0.5334], ["C", 0.0, 0.6667, 0.5334], ["C", 0.0, 0.1667, 0.5334], ["Si", 0.1667, 0.5, 0.4917], ["Si", 0.3333, 0.8333, 0.4917], ["Si", 0.1667, 1.0, 0.4917], ["Si", 0.3333, 0.3333, 0.4917], ["Si", 0.5, 0.6667, 0.4917], ["Si", 0.5, 0.1667, 0.4917], ["Si", 0.6667, 0.5, 0.4917], ["Si", 0.8333, 0.8333, 0.4917], ["Si", 0.6667, 1.0, 0.4917], ["Si", 0.8333, 0.3333, 0.4917], ["Si", 0.0, 0.6667, 0.4917], ["Si", 0.0, 0.1667, 0.4917], ["C", 0.1667, 0.6667, 0.4779], ["C", 0.3333, 0.0, 0.4779], ["C", 0.1667, 0.1667, 0.4779], ["C", 0.3333, 0.5, 0.4779], ["C", 0.5, 0.8333, 0.4779], ["C", 0.5, 0.3333, 0.4779], ["C", 0.6667, 0.6667, 0.4779], ["C", 0.8333, 0.0, 0.4779], ["C", 0.6667, 0.1667, 0.4779], ["C", 0.8333, 0.5, 0.4779], ["C", 0.0, 0.8333, 0.4779], ["C", 0.0, 0.3333, 0.4779], ["Si", 0.1667, 0.6667, 0.4364], ["Si", 0.3333, 0.0, 0.4364], ["Si", 0.1667, 0.1667, 0.4364], ["Si", 0.3333, 0.5, 0.4364], ["Si", 0.5, 0.8333, 0.4364], ["Si", 0.5, 0.3333, 0.4364], ["Si", 0.6667, 0.6667, 0.4364], ["Si", 0.8333, 0.0, 0.4364], ["Si", 0.6667, 0.1667, 0.4364], ["Si", 0.8333, 0.5, 0.4364], ["Si", 0.0, 0.8333, 0.4364], ["Si", 0.0, 0.3333, 0.4364], ["C", 1.0, 0.5, 0.4227], ["C", 0.1667, 0.8333, 0.4227], ["C", 0.0, 0.0, 0.4227], ["C", 0.1667, 0.3333, 0.4227], ["C", 0.3333, 0.6667, 0.4227], ["C", 0.3333, 0.1667, 0.4227], ["C", 0.5, 0.5, 0.4227], ["C", 0.6667, 0.8333, 0.4227], ["C", 0.5, 1.0, 0.4227], ["C", 0.6667, 0.3333, 0.4227], ["C", 0.8333, 0.6667, 0.4227], ["C", 0.8333, 0.1667, 0.4227], ["Si", 1.0, 0.5, 0.381], ["Si", 0.1667, 0.8333, 0.381], ["Si", 0.0, 0.0, 0.381], ["Si", 0.1667, 0.3333, 0.381], ["Si", 0.3333, 0.6667, 0.381], ["Si", 0.3333, 0.1667, 0.381], ["Si", 0.5, 0.5, 0.381], ["Si", 0.6667, 0.8333, 0.381], ["Si", 0.5, 1.0, 0.381], ["Si", 0.6667, 0.3333, 0.381], ["Si", 0.8333, 0.6667, 0.381], ["Si", 0.8333, 0.1667, 0.381], ["C", 0.1667, 0.6667, 0.3672], ["C", 0.3333, 0.0, 0.3672], ["C", 0.1667, 0.1667, 0.3672], ["C", 0.3333, 0.5, 0.3672], ["C", 0.5, 0.8333, 0.3672], ["C", 0.5, 0.3333, 0.3672], ["C", 0.6667, 0.6667, 0.3672], ["C", 0.8333, 0.0, 0.3672], ["C", 0.6667, 0.1667, 0.3672], ["C", 0.8333, 0.5, 0.3672], ["C", 0.0, 0.8333, 0.3672], ["C", 0.0, 0.3333, 0.3672], ["H", 0.1667, 0.6667, 0.3436], ["H", 0.3333, 0.0, 0.3436], ["H", 0.1667, 0.1667, 0.3436], ["H", 0.3333, 0.5, 0.3436], ["H", 0.5, 0.8333, 0.3436], ["H", 0.5, 0.3333, 0.3436], ["H", 0.6667, 0.6667, 0.3436], ["H", 0.8333, 0.0, 0.3436], ["H", 0.6667, 0.1667, 0.3436], ["H", 0.8333, 0.5, 0.3436], ["H", 0.0, 0.8333, 0.3436], ["H", 0.0, 0.3333, 0.3436], ["Si", 0.0042, 0.5039, 0.0003], ["Si", 0.169, 0.8393, 0.0009], ["Si", 0.0039, 0.0049, 0.9996], ["Si", 0.1676, 0.3399, 0.9986], ["Si", 0.3334, 0.6765, 0.9989], ["Si", 0.3382, 0.1774, 0.0005], ["Si", 0.5027, 0.5049, 0.9998], ["Si", 0.6717, 0.8375, 0.9995], ["Si", 0.5034, 0.0042, 0.9996], ["Si", 0.6715, 0.3427, 0.0005], ["Si", 0.8384, 0.6729, 0.0011], ["Si", 0.8324, 0.1673, 0.9997], ["C", 0.1676, 0.6717, 0.0144], ["C", 0.3373, 0.0071, 0.0134], ["C", 0.1684, 0.1731, 0.0133], ["C", 0.3347, 0.5065, 0.0123], ["C", 0.5038, 0.8374, 0.0134], ["C", 0.5036, 0.3399, 0.0145], ["C", 0.6691, 0.6702, 0.0137], ["C", 0.8368, 0.0032, 0.0138], ["C", 0.668, 0.1718, 0.0134], ["C", 0.8391, 0.5063, 0.0143], ["C", 0.0032, 0.8393, 0.0143], ["C", 0.0002, 0.3347, 0.0134], ["Si", 0.1667, 0.6674, 0.0554], ["Si", 0.3343, 0.0014, 0.0552], ["Si", 0.1666, 0.1679, 0.055], ["Si", 0.3334, 0.5012, 0.0546], ["Si", 0.5007, 0.8337, 0.055], ["Si", 0.5005, 0.3343, 0.0555], ["Si", 0.6668, 0.6673, 0.0552], ["Si", 0.834, 0.0005, 0.0552], ["Si", 0.6667, 0.1674, 0.055], ["Si", 0.8346, 0.5011, 0.0555], ["Si", 0.0005, 0.8343, 0.0556], ["Si", 0.0, 0.3332, 0.055], ["C", 0.1667, 0.5, 0.0691], ["C", 0.3333, 0.8333, 0.0691], ["C", 0.1667, 1.0, 0.0691], ["C", 0.3333, 0.3333, 0.0691], ["C", 0.5, 0.6667, 0.0691], ["C", 0.5, 0.1667, 0.0691], ["C", 0.6667, 0.5, 0.0691], ["C", 0.8333, 0.8333, 0.0691], ["C", 0.6667, 1.0, 0.0691], ["C", 0.8333, 0.3333, 0.0691], ["C", 0.0, 0.6667, 0.0691], ["C", 0.0, 0.1667, 0.0691], ["Si", 0.1667, 0.5, 0.1107], ["Si", 0.3333, 0.8333, 0.1107], ["Si", 0.1667, 1.0, 0.1107], ["Si", 0.3333, 0.3333, 0.1107], ["Si", 0.5, 0.6667, 0.1107], ["Si", 0.5, 0.1667, 0.1107], ["Si", 0.6667, 0.5, 0.1107], ["Si", 0.8333, 0.8333, 0.1107], ["Si", 0.6667, 1.0, 0.1107], ["Si", 0.8333, 0.3333, 0.1107], ["Si", 0.0, 0.6667, 0.1107], ["Si", 0.0, 0.1667, 0.1107], ["C", 0.1667, 0.6667, 0.1246], ["C", 0.3333, 0.0, 0.1246], ["C", 0.1667, 0.1667, 0.1246], ["C", 0.3333, 0.5, 0.1246], ["C", 0.5, 0.8333, 0.1246], ["C", 0.5, 0.3333, 0.1246], ["C", 0.6667, 0.6667, 0.1246], ["C", 0.8333, 0.0, 0.1246], ["C", 0.6667, 0.1667, 0.1246], ["C", 0.8333, 0.5, 0.1246], ["C", 0.0, 0.8333, 0.1246], ["C", 0.0, 0.3333, 0.1246], ["Si", 0.1667, 0.6667, 0.1661], ["Si", 0.3333, 0.0, 0.1661], ["Si", 0.1667, 0.1667, 0.1661], ["Si", 0.3333, 0.5, 0.1661], ["Si", 0.5, 0.8333, 0.1661], ["Si", 0.5, 0.3333, 0.1661], ["Si", 0.6667, 0.6667, 0.1661], ["Si", 0.8333, 0.0, 0.1661], ["Si", 0.6667, 0.1667, 0.1661], ["Si", 0.8333, 0.5, 0.1661], ["Si", 0.0, 0.8333, 0.1661], ["Si", 0.0, 0.3333, 0.1661], ["C", 1.0, 0.5, 0.1798], ["C", 0.1667, 0.8333, 0.1798], ["C", 0.0, 0.0, 0.1798], ["C", 0.1667, 0.3333, 0.1798], ["C", 0.3333, 0.6667, 0.1798], ["C", 0.3333, 0.1667, 0.1798], ["C", 0.5, 0.5, 0.1798], ["C", 0.6667, 0.8333, 0.1798], ["C", 0.5, 1.0, 0.1798], ["C", 0.6667, 0.3333, 0.1798], ["C", 0.8333, 0.6667, 0.1798], ["C", 0.8333, 0.1667, 0.1798], ["Si", 1.0, 0.5, 0.2214], ["Si", 0.1667, 0.8333, 0.2214], ["Si", 0.0, 0.0, 0.2214], ["Si", 0.1667, 0.3333, 0.2214], ["Si", 0.3333, 0.6667, 0.2214], ["Si", 0.3333, 0.1667, 0.2214], ["Si", 0.5, 0.5, 0.2214], ["Si", 0.6667, 0.8333, 0.2214], ["Si", 0.5, 1.0, 0.2214], ["Si", 0.6667, 0.3333, 0.2214], ["Si", 0.8333, 0.6667, 0.2214], ["Si", 0.8333, 0.1667, 0.2214], ["C", 0.1667, 0.6667, 0.2353], ["C", 0.3333, 0.0, 0.2353], ["C", 0.1667, 0.1667, 0.2353], ["C", 0.3333, 0.5, 0.2353], ["C", 0.5, 0.8333, 0.2353], ["C", 0.5, 0.3333, 0.2353], ["C", 0.6667, 0.6667, 0.2353], ["C", 0.8333, 0.0, 0.2353], ["C", 0.6667, 0.1667, 0.2353], ["C", 0.8333, 0.5, 0.2353], ["C", 0.0, 0.8333, 0.2353], ["C", 0.0, 0.3333, 0.2353], ["H", 0.1667, 0.6667, 0.2588], ["H", 0.3333, 0.0, 0.2588], ["H", 0.1667, 0.1667, 0.2588], ["H", 0.3333, 0.5, 0.2588], ["H", 0.5, 0.8333, 0.2588], ["H", 0.5, 0.3333, 0.2588], ["H", 0.6667, 0.6667, 0.2588], ["H", 0.8333, 0.0, 0.2588], ["H", 0.6667, 0.1667, 0.2588], ["H", 0.8333, 0.5, 0.2588], ["H", 0.0, 0.8333, 0.2588], ["H", 0.0, 0.3333, 0.2588], ["O", 0.192, 0.7457, 0.7857], ["Ti", 0.9766, 0.6979, 0.6663], ["Ti", 0.667, 0.2586, 0.8252], ["O", 0.6924, 0.1352, 0.8022], ["Ti", 0.5219, 0.6664, 0.6693], ["O", 0.5084, 0.0078, 0.6391], ["O", 0.141, 0.8533, 0.7345], ["O", 0.4669, 0.5219, 0.9036], ["O", 0.4445, 0.6225, 0.7513], ["O", 0.8863, 0.0675, 0.6877], ["O", 0.166, 0.345, 0.6384], ["Ti", 0.6347, 0.4522, 0.6684], ["O", 0.7543, 0.2245, 0.8568], ["O", 0.1795, 0.7703, 0.9054], ["Ti", 0.8439, 0.5922, 0.8372], ["Ta", 0.4162, 0.3451, 0.8158], ["Ti", 0.5776, 0.4646, 0.8734], ["O", 0.4076, 0.0624, 0.7386], ["O", 0.5042, 0.2465, 0.7937], ["Ti", 0.9156, 0.8969, 0.8123], ["O", 0.7405, 0.0403, 0.7447], ["O", 0.6895, 0.8481, 0.9635], ["O", 0.0173, 0.4988, 0.9645], ["O", 0.9037, 0.6058, 0.7519], ["O", 0.6573, 0.844, 0.6915], ["Ti", 0.3534, 0.7207, 0.7718], ["O", 0.1055, 0.3087, 0.7556], ["O", 0.3162, 0.6952, 0.9638], ["O", 0.2378, 0.5597, 0.9108], ["O", 0.9377, 0.8164, 0.6896], ["O", 0.5127, 0.2945, 0.847], ["O", 0.0929, 0.3616, 0.6887], ["O", 0.8863, 0.7123, 0.8029], ["Ti", 0.8486, 0.8945, 0.712], ["O", 0.4843, 0.8408, 0.918], ["O", 0.9204, 0.0641, 0.7917], ["O", 0.6829, 0.372, 0.9655], ["O", 0.1253, 0.6545, 0.6844], ["O", 0.8246, 0.1503, 0.6387], ["O", 0.6604, 0.2502, 0.7418], ["Ti", 0.1917, 0.0633, 0.9356], ["O", 0.2046, 0.6245, 0.7387], ["Ti", 0.1801, 0.5241, 0.6628], ["Ti", 0.7474, 0.5217, 0.9376], ["Ti", 0.0976, 0.1461, 0.7701], ["O", 0.5725, 0.374, 0.9138], ["O", 0.5401, 0.5247, 0.7959], ["O", 0.9247, 0.3891, 0.7289], ["O", 0.8139, 0.1475, 0.9641], ["Ti", 0.5332, 0.6718, 0.8281], ["O", 0.013, 0.0003, 0.9633], ["O", 0.6508, 0.8373, 0.6386], ["O", 0.0153, 0.0365, 0.6381], ["Ti", 0.2472, 0.7893, 0.7122], ["O", 0.0198, 0.6763, 0.8533], ["O", 0.6879, 0.6266, 0.8493], ["O", 0.3842, 0.6556, 0.8064], ["Ti", 0.0507, 0.7686, 0.7726], ["O", 0.5149, 0.5129, 0.6393], ["O", 0.509, 0.9016, 0.7732], ["O", 0.3335, 0.0281, 0.9243], ["O", 0.7903, 0.9647, 0.9156], ["Ti", 0.7079, 0.0091, 0.667], ["O", 0.8251, 0.6461, 0.639], ["Ta", 0.7996, 0.3129, 0.8942], ["Ti", 0.4915, 0.2476, 0.753], ["O", 0.1786, 0.8526, 0.965], ["O", 0.9692, 0.9028, 0.8493], ["O", 0.6965, 0.8328, 0.8088], ["O", 0.0199, 0.5083, 0.6385], ["O", 0.6526, 0.333, 0.6384], ["O", 0.1194, 0.81, 0.6389], ["O", 0.5153, 0.2844, 0.6877], ["Ti", 0.4176, 0.3683, 0.9326], ["O", 0.0342, 0.9219, 0.9117], ["O", 0.3361, 0.6557, 0.637], ["O", 0.4324, 0.8506, 0.7184], ["O", 0.0242, 0.0216, 0.7341], ["O", 0.1856, 0.1529, 0.6885], ["O", 0.8428, 0.6825, 0.965], ["Ti", 0.2135, 0.0527, 0.7195], ["O", 0.1668, 0.3536, 0.9621], ["O", 0.602, 0.4489, 0.7418], ["O", 0.5043, 0.9912, 0.9636], ["O", 0.9697, 0.3172, 0.9068], ["Ti", 0.7125, 0.9984, 0.7841], ["O", 0.5046, 0.4991, 0.9636], ["Ti", 0.0951, 0.437, 0.9357], ["O", 0.3489, 0.1538, 0.6381], ["Ti", 0.5762, 0.038, 0.7303], ["O", 0.0797, 0.953, 0.787], ["O", 0.3476, 0.5889, 0.6869], ["O", 0.4875, 0.7347, 0.8617], ["Ti", 0.5977, 0.609, 0.7563], ["O", 0.8718, 0.4916, 0.9185], ["Ti", 0.4496, 0.1136, 0.6658], ["Ti", 0.4233, 0.6671, 0.8977], ["O", 0.7567, 0.7785, 0.744], ["O", 0.6006, 0.5811, 0.6899], ["O", 0.6694, 0.1549, 0.9153], ["Ti", 0.6782, 0.0116, 0.9381], ["O", 0.2483, 0.2289, 0.9155], ["O", 0.8135, 0.5162, 0.6894], ["O", 0.2885, 0.203, 0.7467], ["O", 0.3363, 0.2009, 0.9648], ["Ta", 0.0984, 0.856, 0.8754], ["Ti", 0.7965, 0.4542, 0.7296], ["Ti", 0.8465, 0.8494, 0.9336], ["O", 0.7995, 0.434, 0.8137], ["Ta", 0.3137, 0.8457, 0.9356], ["O", 0.751, 0.4539, 0.8705], ["Ti", 0.064, 0.179, 0.6671], ["Ti", 0.1032, 0.4279, 0.7279], ["O", 0.7534, 0.6795, 0.9147], ["O", 0.6178, 0.0879, 0.69], ["O", 0.4194, 0.4654, 0.8474], ["O", 0.2594, 0.9877, 0.8604], ["O", 0.2978, 0.9752, 0.6884], ["O", 0.2289, 0.2423, 0.8029]]}, "structure_after_r2scan": {"lattice_angstrom": [[9.228, 5.328, 0.0], [-9.228, 5.328, 0.0], [0.0, 0.0, 45.489]], "sites_fractional": [["Si", 0.9996, 0.4981, 0.603], ["Si", 0.1582, 0.827, 0.6029], ["Si", 0.0001, 0.0027, 0.6028], ["Si", 0.1659, 0.3322, 0.6023], ["Si", 0.3308, 0.6636, 0.601], ["Si", 0.3325, 0.1618, 0.6023], ["Si", 0.4993, 0.498, 0.6027], ["Si", 0.6631, 0.8317, 0.6025], ["Si", 0.496, 0.9971, 0.6026], ["Si", 0.6643, 0.331, 0.6018], ["Si", 0.8304, 0.662, 0.6024], ["Si", 0.8293, 0.1618, 0.6029], ["C", 0.1643, 0.6647, 0.5884], ["C", 0.3281, 0.9937, 0.5889], ["C", 0.1679, 0.1668, 0.5889], ["C", 0.3327, 0.4974, 0.5885], ["C", 0.4977, 0.8319, 0.5886], ["C", 0.4975, 0.3311, 0.5886], ["C", 0.6652, 0.6655, 0.5892], ["C", 0.831, 0.9972, 0.5889], ["C", 0.6642, 0.1639, 0.5889], ["C", 0.8329, 0.4974, 0.5886], ["C", 0.9955, 0.8325, 0.5892], ["C", 0.9972, 0.3299, 0.5894], ["Si", 0.1661, 0.6665, 0.5471], ["Si", 0.3321, 0.9984, 0.5473], ["Si", 0.1672, 0.167, 0.5473], ["Si", 0.3333, 0.499, 0.5471], ["Si", 0.4996, 0.8334, 0.5471], ["Si", 0.4992, 0.333, 0.5472], ["Si", 0.6666, 0.6667, 0.5474], ["Si", 0.8328, 0.9992, 0.5473], ["Si", 0.6664, 0.1661, 0.5473], ["Si", 0.8336, 0.4995, 0.5472], ["Si", 0.999, 0.8333, 0.5474], ["Si", 0.9992, 0.3327, 0.5475], ["C", 0.1667, 0.5, 0.5334], ["C", 0.3333, 0.8333, 0.5334], ["C", 0.1667, 1.0, 0.5334], ["C", 0.3333, 0.3333, 0.5334], ["C", 0.5, 0.6667, 0.5334], ["C", 0.5, 0.1667, 0.5334], ["C", 0.6667, 0.5, 0.5334], ["C", 0.8333, 0.8333, 0.5334], ["C", 0.6667, 1.0, 0.5334], ["C", 0.8333, 0.3333, 0.5334], ["C", 0.0, 0.6667, 0.5334], ["C", 0.0, 0.1667, 0.5334], ["Si", 0.1667, 0.5, 0.4917], ["Si", 0.3333, 0.8333, 0.4917], ["Si", 0.1667, 1.0, 0.4917], ["Si", 0.3333, 0.3333, 0.4917], ["Si", 0.5, 0.6667, 0.4917], ["Si", 0.5, 0.1667, 0.4917], ["Si", 0.6667, 0.5, 0.4917], ["Si", 0.8333, 0.8333, 0.4917], ["Si", 0.6667, 1.0, 0.4917], ["Si", 0.8333, 0.3333, 0.4917], ["Si", 0.0, 0.6667, 0.4917], ["Si", 0.0, 0.1667, 0.4917], ["C", 0.1667, 0.6667, 0.4779], ["C", 0.3333, 0.0, 0.4779], ["C", 0.1667, 0.1667, 0.4779], ["C", 0.3333, 0.5, 0.4779], ["C", 0.5, 0.8333, 0.4779], ["C", 0.5, 0.3333, 0.4779], ["C", 0.6667, 0.6667, 0.4779], ["C", 0.8333, 0.0, 0.4779], ["C", 0.6667, 0.1667, 0.4779], ["C", 0.8333, 0.5, 0.4779], ["C", 0.0, 0.8333, 0.4779], ["C", 0.0, 0.3333, 0.4779], ["Si", 0.1667, 0.6667, 0.4364], ["Si", 0.3333, 0.0, 0.4364], ["Si", 0.1667, 0.1667, 0.4364], ["Si", 0.3333, 0.5, 0.4364], ["Si", 0.5, 0.8333, 0.4364], ["Si", 0.5, 0.3333, 0.4364], ["Si", 0.6667, 0.6667, 0.4364], ["Si", 0.8333, 0.0, 0.4364], ["Si", 0.6667, 0.1667, 0.4364], ["Si", 0.8333, 0.5, 0.4364], ["Si", 0.0, 0.8333, 0.4364], ["Si", 0.0, 0.3333, 0.4364], ["C", 1.0, 0.5, 0.4227], ["C", 0.1667, 0.8333, 0.4227], ["C", 0.0, 0.0, 0.4227], ["C", 0.1667, 0.3333, 0.4227], ["C", 0.3333, 0.6667, 0.4227], ["C", 0.3333, 0.1667, 0.4227], ["C", 0.5, 0.5, 0.4227], ["C", 0.6667, 0.8333, 0.4227], ["C", 0.5, 1.0, 0.4227], ["C", 0.6667, 0.3333, 0.4227], ["C", 0.8333, 0.6667, 0.4227], ["C", 0.8333, 0.1667, 0.4227], ["Si", 1.0, 0.5, 0.381], ["Si", 0.1667, 0.8333, 0.381], ["Si", 0.0, 0.0, 0.381], ["Si", 0.1667, 0.3333, 0.381], ["Si", 0.3333, 0.6667, 0.381], ["Si", 0.3333, 0.1667, 0.381], ["Si", 0.5, 0.5, 0.381], ["Si", 0.6667, 0.8333, 0.381], ["Si", 0.5, 1.0, 0.381], ["Si", 0.6667, 0.3333, 0.381], ["Si", 0.8333, 0.6667, 0.381], ["Si", 0.8333, 0.1667, 0.381], ["C", 0.1667, 0.6667, 0.3672], ["C", 0.3333, 0.0, 0.3672], ["C", 0.1667, 0.1667, 0.3672], ["C", 0.3333, 0.5, 0.3672], ["C", 0.5, 0.8333, 0.3672], ["C", 0.5, 0.3333, 0.3672], ["C", 0.6667, 0.6667, 0.3672], ["C", 0.8333, 0.0, 0.3672], ["C", 0.6667, 0.1667, 0.3672], ["C", 0.8333, 0.5, 0.3672], ["C", 0.0, 0.8333, 0.3672], ["C", 0.0, 0.3333, 0.3672], ["H", 0.1667, 0.6667, 0.3436], ["H", 0.3333, 0.0, 0.3436], ["H", 0.1667, 0.1667, 0.3436], ["H", 0.3333, 0.5, 0.3436], ["H", 0.5, 0.8333, 0.3436], ["H", 0.5, 0.3333, 0.3436], ["H", 0.6667, 0.6667, 0.3436], ["H", 0.8333, 0.0, 0.3436], ["H", 0.6667, 0.1667, 0.3436], ["H", 0.8333, 0.5, 0.3436], ["H", 0.0, 0.8333, 0.3436], ["H", 0.0, 0.3333, 0.3436], ["Si", 0.0033, 0.502, 0.0003], ["Si", 0.17, 0.8358, 0.0], ["Si", 0.0017, 0.9999, 0.9993], ["Si", 0.17, 0.3372, 0.9991], ["Si", 0.3327, 0.671, 0.0003], ["Si", 0.3358, 0.1697, 0.0006], ["Si", 0.5015, 0.5001, 0.9995], ["Si", 0.6702, 0.8353, 0.9999], ["Si", 0.5022, 0.0002, 0.9994], ["Si", 0.6696, 0.3382, 0.0005], ["Si", 0.8362, 0.6694, 0.0003], ["Si", 0.8325, 0.1652, 0.0003], ["C", 0.1672, 0.669, 0.0144], ["C", 0.3364, 0.0027, 0.0134], ["C", 0.1673, 0.1691, 0.0129], ["C", 0.3355, 0.5034, 0.0129], ["C", 0.5024, 0.8342, 0.0135], ["C", 0.5011, 0.3349, 0.0142], ["C", 0.6675, 0.6671, 0.0133], ["C", 0.8364, 0.0007, 0.0139], ["C", 0.667, 0.1688, 0.0133], ["C", 0.8376, 0.5034, 0.0139], ["C", 0.0028, 0.835, 0.0136], ["C", 0.0017, 0.3334, 0.013], ["Si", 0.1664, 0.6672, 0.0555], ["Si", 0.3341, 0.0005, 0.0551], ["Si", 0.1661, 0.167, 0.055], ["Si", 0.3339, 0.5006, 0.055], ["Si", 0.5004, 0.8332, 0.0551], ["Si", 0.5001, 0.3335, 0.0554], ["Si", 0.6664, 0.6666, 0.0551], ["Si", 0.834, 0.9999, 0.0552], ["Si", 0.6662, 0.1668, 0.0551], ["Si", 0.8344, 0.5008, 0.0553], ["Si", 0.0005, 0.8334, 0.0552], ["Si", 0.0002, 0.333, 0.055], ["C", 0.1667, 0.5, 0.0691], ["C", 0.3333, 0.8333, 0.0691], ["C", 0.1667, 1.0, 0.0691], ["C", 0.3333, 0.3333, 0.0691], ["C", 0.5, 0.6667, 0.0691], ["C", 0.5, 0.1667, 0.0691], ["C", 0.6667, 0.5, 0.0691], ["C", 0.8333, 0.8333, 0.0691], ["C", 0.6667, 1.0, 0.0691], ["C", 0.8333, 0.3333, 0.0691], ["C", 0.0, 0.6667, 0.0691], ["C", 0.0, 0.1667, 0.0691], ["Si", 0.1667, 0.5, 0.1107], ["Si", 0.3333, 0.8333, 0.1107], ["Si", 0.1667, 1.0, 0.1107], ["Si", 0.3333, 0.3333, 0.1107], ["Si", 0.5, 0.6667, 0.1107], ["Si", 0.5, 0.1667, 0.1107], ["Si", 0.6667, 0.5, 0.1107], ["Si", 0.8333, 0.8333, 0.1107], ["Si", 0.6667, 1.0, 0.1107], ["Si", 0.8333, 0.3333, 0.1107], ["Si", 0.0, 0.6667, 0.1107], ["Si", 0.0, 0.1667, 0.1107], ["C", 0.1667, 0.6667, 0.1246], ["C", 0.3333, 0.0, 0.1246], ["C", 0.1667, 0.1667, 0.1246], ["C", 0.3333, 0.5, 0.1246], ["C", 0.5, 0.8333, 0.1246], ["C", 0.5, 0.3333, 0.1246], ["C", 0.6667, 0.6667, 0.1246], ["C", 0.8333, 0.0, 0.1246], ["C", 0.6667, 0.1667, 0.1246], ["C", 0.8333, 0.5, 0.1246], ["C", 0.0, 0.8333, 0.1246], ["C", 0.0, 0.3333, 0.1246], ["Si", 0.1667, 0.6667, 0.1661], ["Si", 0.3333, 0.0, 0.1661], ["Si", 0.1667, 0.1667, 0.1661], ["Si", 0.3333, 0.5, 0.1661], ["Si", 0.5, 0.8333, 0.1661], ["Si", 0.5, 0.3333, 0.1661], ["Si", 0.6667, 0.6667, 0.1661], ["Si", 0.8333, 0.0, 0.1661], ["Si", 0.6667, 0.1667, 0.1661], ["Si", 0.8333, 0.5, 0.1661], ["Si", 0.0, 0.8333, 0.1661], ["Si", 0.0, 0.3333, 0.1661], ["C", 1.0, 0.5, 0.1798], ["C", 0.1667, 0.8333, 0.1798], ["C", 0.0, 0.0, 0.1798], ["C", 0.1667, 0.3333, 0.1798], ["C", 0.3333, 0.6667, 0.1798], ["C", 0.3333, 0.1667, 0.1798], ["C", 0.5, 0.5, 0.1798], ["C", 0.6667, 0.8333, 0.1798], ["C", 0.5, 1.0, 0.1798], ["C", 0.6667, 0.3333, 0.1798], ["C", 0.8333, 0.6667, 0.1798], ["C", 0.8333, 0.1667, 0.1798], ["Si", 1.0, 0.5, 0.2214], ["Si", 0.1667, 0.8333, 0.2214], ["Si", 0.0, 0.0, 0.2214], ["Si", 0.1667, 0.3333, 0.2214], ["Si", 0.3333, 0.6667, 0.2214], ["Si", 0.3333, 0.1667, 0.2214], ["Si", 0.5, 0.5, 0.2214], ["Si", 0.6667, 0.8333, 0.2214], ["Si", 0.5, 1.0, 0.2214], ["Si", 0.6667, 0.3333, 0.2214], ["Si", 0.8333, 0.6667, 0.2214], ["Si", 0.8333, 0.1667, 0.2214], ["C", 0.1667, 0.6667, 0.2353], ["C", 0.3333, 0.0, 0.2353], ["C", 0.1667, 0.1667, 0.2353], ["C", 0.3333, 0.5, 0.2353], ["C", 0.5, 0.8333, 0.2353], ["C", 0.5, 0.3333, 0.2353], ["C", 0.6667, 0.6667, 0.2353], ["C", 0.8333, 0.0, 0.2353], ["C", 0.6667, 0.1667, 0.2353], ["C", 0.8333, 0.5, 0.2353], ["C", 0.0, 0.8333, 0.2353], ["C", 0.0, 0.3333, 0.2353], ["H", 0.1667, 0.6667, 0.2588], ["H", 0.3333, 0.0, 0.2588], ["H", 0.1667, 0.1667, 0.2588], ["H", 0.3333, 0.5, 0.2588], ["H", 0.5, 0.8333, 0.2588], ["H", 0.5, 0.3333, 0.2588], ["H", 0.6667, 0.6667, 0.2588], ["H", 0.8333, 0.0, 0.2588], ["H", 0.6667, 0.1667, 0.2588], ["H", 0.8333, 0.5, 0.2588], ["H", 0.0, 0.8333, 0.2588], ["H", 0.0, 0.3333, 0.2588], ["O", 0.157, 0.6921, 0.7891], ["Ti", 0.9814, 0.6802, 0.664], ["Ti", 0.6709, 0.2309, 0.8362], ["O", 0.6571, 0.0799, 0.8145], ["Ti", 0.5265, 0.658, 0.6695], ["O", 0.4945, 1.0, 0.6388], ["O", 0.1443, 0.8302, 0.7379], ["O", 0.4194, 0.4715, 0.9028], ["O", 0.4447, 0.6069, 0.7569], ["O", 0.8903, 0.0533, 0.6887], ["O", 0.1637, 0.3391, 0.639], ["Ti", 0.6277, 0.4348, 0.6677], ["O", 0.8189, 0.2397, 0.8594], ["O", 0.1537, 0.7354, 0.9077], ["Ti", 0.8107, 0.55, 0.8374], ["Ta", 0.3784, 0.2811, 0.8169], ["Ti", 0.5299, 0.3997, 0.8745], ["O", 0.4009, 0.0621, 0.7353], ["O", 0.4633, 0.2002, 0.792], ["Ti", 0.8821, 0.8453, 0.8124], ["O", 0.6952, 0.0149, 0.7525], ["O", 0.6858, 0.8481, 0.9637], ["O", 0.0195, 0.5011, 0.9642], ["O", 0.8956, 0.5801, 0.7506], ["O", 0.6601, 0.8318, 0.6922], ["Ti", 0.3225, 0.6718, 0.778], ["O", 0.0659, 0.2637, 0.757], ["O", 0.3115, 0.6754, 0.9645], ["O", 0.2916, 0.6086, 0.9143], ["O", 0.9411, 0.7942, 0.6902], ["O", 0.4752, 0.233, 0.8485], ["O", 0.1003, 0.3492, 0.6901], ["O", 0.8506, 0.6596, 0.802], ["Ti", 0.8426, 0.8626, 0.7113], ["O", 0.5045, 0.8549, 0.9173], ["O", 0.8818, 0.011, 0.7939], ["O", 0.6793, 0.366, 0.9653], ["O", 0.1221, 0.6357, 0.6854], ["O", 0.8196, 0.1423, 0.639], ["O", 0.6466, 0.2401, 0.7426], ["Ti", 0.182, 0.0244, 0.9359], ["O", 0.195, 0.589, 0.7403], ["Ti", 0.1835, 0.517, 0.6631], ["Ti", 0.7114, 0.5106, 0.9389], ["Ti", 0.0635, 0.1052, 0.7714], ["O", 0.5413, 0.3462, 0.9154], ["O", 0.5037, 0.4673, 0.7994], ["O", 0.9048, 0.3606, 0.7259], ["O", 0.8152, 0.1471, 0.9648], ["Ti", 0.4946, 0.6064, 0.83], ["O", 0.006, 0.9872, 0.9629], ["O", 0.651, 0.8325, 0.639], ["O", 0.0142, 0.0307, 0.6383], ["Ti", 0.2423, 0.7598, 0.7154], ["O", 0.9753, 0.609, 0.8576], ["O", 0.6505, 0.5658, 0.8525], ["O", 0.3371, 0.5854, 0.8118], ["Ti", 0.0308, 0.7311, 0.7733], ["O", 0.5121, 0.5058, 0.6391], ["O", 0.4674, 0.8463, 0.7854], ["O", 0.3261, 0.9982, 0.9206], ["O", 0.8002, 0.9731, 0.9164], ["Ti", 0.7178, 0.0018, 0.6677], ["O", 0.8281, 0.6432, 0.6386], ["Ta", 0.8306, 0.33, 0.896], ["Ti", 0.4727, 0.2407, 0.7531], ["O", 0.1854, 0.8481, 0.9639], ["O", 0.9191, 0.826, 0.8501], ["O", 0.6576, 0.7589, 0.8056], ["O", 0.0154, 0.5091, 0.6391], ["O", 0.6546, 0.3312, 0.6374], ["O", 0.1236, 0.8048, 0.6386], ["O", 0.5098, 0.268, 0.687], ["Ti", 0.3829, 0.3371, 0.9342], ["O", 0.0129, 0.8858, 0.9123], ["O", 0.3276, 0.6489, 0.6368], ["O", 0.4274, 0.8413, 0.7247], ["O", 0.0111, 0.9895, 0.7353], ["O", 0.1835, 0.1326, 0.6899], ["O", 0.8305, 0.6737, 0.964], ["Ti", 0.2045, 0.0273, 0.7207], ["O", 0.1852, 0.3578, 0.9619], ["O", 0.5947, 0.4426, 0.7442], ["O", 0.5017, 0.9821, 0.9633], ["O", 0.0138, 0.3716, 0.9103], ["Ti", 0.6694, 0.9534, 0.7902], ["O", 0.5007, 0.4862, 0.963], ["Ti", 0.1404, 0.4771, 0.9396], ["O", 0.339, 0.1463, 0.6382], ["Ti", 0.5687, 0.0383, 0.7289], ["O", 0.0474, 0.9066, 0.7889], ["O", 0.3508, 0.5904, 0.6868], ["O", 0.496, 0.7011, 0.8647], ["Ti", 0.6, 0.601, 0.7638], ["O", 0.8398, 0.4993, 0.9161], ["Ti", 0.4284, 0.0913, 0.6655], ["Ti", 0.4797, 0.6686, 0.9027], ["O", 0.75, 0.7536, 0.7438], ["O", 0.6007, 0.5698, 0.6895], ["O", 0.6944, 0.1694, 0.9153], ["Ti", 0.681, 0.0171, 0.9388], ["O", 0.2267, 0.1878, 0.916], ["O", 0.8032, 0.4949, 0.6887], ["O", 0.2657, 0.1765, 0.7488], ["O", 0.3282, 0.1769, 0.9644], ["Ta", 0.0603, 0.7986, 0.8774], ["Ti", 0.7789, 0.4321, 0.7281], ["Ti", 0.8343, 0.8457, 0.9344], ["O", 0.7633, 0.3882, 0.8145], ["Ta", 0.3165, 0.8222, 0.9331], ["O", 0.708, 0.385, 0.8694], ["Ti", 0.0683, 0.1679, 0.6679], ["Ti", 0.08, 0.3932, 0.7289], ["O", 0.6938, 0.672, 0.917], ["O", 0.618, 0.0725, 0.6898], ["O", 0.3835, 0.407, 0.8493], ["O", 0.2128, 0.9247, 0.8591], ["O", 0.2868, 0.9485, 0.6889], ["O", 0.1882, 0.1894, 0.805]]}, "definitions": "The barrier for holes is the channel's valence edge less the insulator's, and that for electrons is the insulator's conduction edge less the channel's. By our own rule, the glass's valence edge passes over one filled level for every 20 anions, which in oxides usually puts it 0.2 to 0.7 eV under the highest, and with nitrogen can put it further. Its conduction edge passes over up to as many empty levels that are spread over fewer than ten atoms.", "run_times": ["r²SCAN and HSE06 on the channel's crystal (8 atoms): 8 s on 16 vCPUs (Intel Xeon).", "melt, quench and vibrations of the glass with PET-MAD, 6 runs (107 atoms): 2,342 to 2,543 s each on 4 vCPUs (AMD EPYC).", "r²SCAN relaxation of the glass in the DFT code, 6 runs (107 atoms): 296 to 766 s each on 16 vCPUs (AMD EPYC).", "levels of the glass in the DFT code, once with HSE06 and twice with dielectric-dependent PBE0, 6 runs (107 atoms): 340 to 568 s each on 16 vCPUs (AMD EPYC, Intel Xeon).", "melt and quench of the insulator on the channel with PET-MAD, 10 runs (287 atoms): 739 to 6,506 s each on 16 vCPUs (AMD EPYC, Intel Xeon).", "r²SCAN relaxation of the stack in the DFT code, 10 runs (383 atoms): 251 to 611 s each on 16 vCPUs (Intel Xeon)."]}